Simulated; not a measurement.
{"formula": "AgSn2Se3S", "space_group": "R-3m", "property": "Bader charges", "method": {"name": "r²SCAN+rVV10, with Bader's analysis of the density", "program": "our DFT code", "known_error": "In our tests on over 100 crystals, our DFT code's and VASP's mean charges of an element differed by 0.01 e in the median, and by about 0.3 e at most, in perchlorates, where our DFT code's match a calculation with all the electrons."}, "notes": ["Sites are numbered by element in the order of the structure's list, and are given only where an element's atoms differ by 0.05 e or more.", "A Bader charge is not an oxidation state: in a salt it's usually smaller, and in an alloy it also counts how the atoms share the space.", "Our own script averages the atoms' charges, and gives any maximum of the density on a bond between two like atoms of a non-metal or metalloid to those atoms.", "Electrons between the atoms, as in an electride, count as an atom's unless the density has a maximum there.", "The values leave out spin–orbit coupling."], "structure": {"cell": {"a": 7.897, "c": 19.683}, "sites": [["Ag", "6c", 0, 0, 0.3591], ["Sn", "3a", 0, 0, 0], ["Sn", "9d", 0.5, 0, 0.5], ["Se", "18h", 0.1619, 0.8381, 0.0841], ["S", "6c", 0, 0, 0.2364]], "relaxed_in": "r²SCAN+rVV10", "starting_structure": "a calculated one from the Alexandria database"}, "values": {"mean_charges_e": {"Ag": 0.39, "Sn": 1.3, "Se": -0.71, "S": -0.87}, "charges_of_unlike_sites_e": {"Sn1": 1.26, "Sn2": 1.32}, "mean_basin_volumes_Å3": {"Ag": 23.0, "Sn": 18.0, "Se": 30.6, "S": 26.2}}, "ground_state": {"method": "r²SCAN+rVV10", "program": "our DFT code", "energy_above_hull_meV_per_atom": 55, "magnetic_order": "none"}, "run_times": {"this_property": ["Our DFT code, r²SCAN+rVV10 single point with Bader charges (14 atoms, 320 k-points): 27 s on 16 vCPUs (Intel Xeon)."]}}